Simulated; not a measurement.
{"formula": "K5InO4", "space_group": "Pmmn", "property": "orbital make-up of the electronic states", "method": {"name": "r²SCAN, with Löwdin's projections of the states", "program": "our DFT code", "known_error": "In our tests on 61 crystals, our DFT code and VASP agreed within 0.05 eV on a centre and 1 point on a share nine times in ten, but another choice of orbitals often changes a share by 10 to 60% of itself, and typically moves a centre by 0.1 eV, or by 0.3 for an early metal's d and 0.7 for a metal's p."}, "notes": ["Our DFT code projects the states on free atoms' orbitals, made orthogonal by Löwdin's method, and our own script averages over energy, so counts and shares are approximate.", "A shell's centre is the mean energy of the middle 80% of its filled states, over all its element's atoms, and its marks are the means around their 10% and 90% points. Its count includes its share of the bonds, so a formally empty shell has one too.", "What a shell has below the lowest energy that is counted, as in the 2s bands of N, O and F, is left out, so its count can be short.", "Energies are from the valence-band top, and states are counted down to −12 eV, or −17 for K 3p and In 5s. A shell may have gaps between its marks, so its centre is a mean and needn't be a level. Weight in a distant band can pull a mark far out, and the centre too.", "The shares of the highest filled and the lowest empty state are means over any states that are degenerate with them. Those within 0.3 eV can differ, since a flatter band nearby can outweigh that state.", "These states are calculated without spin–orbit coupling, which would split In 5p.", "The remaining notes are on the crystal's structure and ground state.", "The gap of an oxide of Zn, Cd, In or tetravalent Sn in r²SCAN is often half the real one."], "caution": "Some of these results are doubtful; see the notes after them.", "structure": {"origin_choice": 2, "cell": {"a": 8.092, "b": 8.352, "c": 6.226}, "sites": [["K", "2a", 0.25, 0.25, 0.1678], ["K", "8g", 0.0127, 0.5588, 0.2599], ["In", "2b", 0.25, 0.75, 0.7865], ["O", "4e", 0.25, 0.5362, 0.9657], ["O", "4f", 0.5298, 0.25, 0.3905]], "relaxed_in": "r²SCAN", "starting_structure": "a calculated one from the Alexandria database"}, "values": {"filled_shells": {"K 3p": {"electrons_per_atom": 6.0, "centre_eV": -12.74, "lower_mark_eV": -13.2, "upper_mark_eV": -12.3}, "In 5s": {"electrons_per_atom": 0.8, "centre_eV": -5.04, "lower_mark_eV": -16.4, "upper_mark_eV": -3.4}, "In 5p": {"electrons_per_atom": 0.9, "centre_eV": -1.4, "lower_mark_eV": -3.3, "upper_mark_eV": -1.3}, "O 2p": {"electrons_per_atom": 5.2, "centre_eV": -0.55, "lower_mark_eV": -1.9, "upper_mark_eV": -0.1}}, "shares_within_0.3_eV_of_the_valence_band_top_percent": {"O 2p": 94, "the rest": 6}, "shares_within_0.3_eV_of_the_conduction_band_bottom_percent": {"O 2p": 8, "In 5s": 3, "the rest": 89}, "shares_of_the_highest_filled_state_percent": {"O 2p": 95, "the rest": 5}, "shares_of_the_lowest_empty_state_percent": {"O 2p": 4, "In 5s": 3, "the rest": 93}}, "ground_state": {"method": "r²SCAN", "program": "our DFT code", "energy_above_hull_meV_per_atom": 13, "magnetic_order": "none"}, "notes_on_the_results": {"notes": ["The highest energy at which K 3p holds most of the states is −12.27 eV, with no empty range between that and the next filled states.", "The rest of the states lies in shells that aren't named, such as most elements' outer s, or in no orbital, as between the atoms. At the conduction-band bottom it is so large that the named shells are a poor description. Most metals' empty p shells aren't projected on, so their neighbours' counts and shares take in part of that weight.", "The remaining notes are on the crystal's structure and ground state.", "The crystal lies 13 meV per atom above another structure of this formula, one from the Materials Project in space group P-1."]}, "run_times": {"this_property": ["Our DFT code, r²SCAN single point with density of states (20 atoms, 36 k-points, 441-point k-mesh for the density of states): 69 s on 16 vCPUs (Intel Xeon)."]}}